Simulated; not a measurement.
{"formula": "RbPuH2Cl8", "space_group": "P-1", "property": "relaxed structure and formation energy", "method": {"name": "r²SCAN+rVV10", "program": "dft", "known_error": "On compounds of Pa to Cm in our tests, with or without rVV10, it missed over 50 measured formation enthalpies by 0.07 to 0.08 eV per atom and 147 volumes by 2.2% on average."}, "notes": ["A learned potential took the relaxation's first steps, and DFT finished it. No distortion of lower symmetry was looked for, except any that an order of spins or orbitals brings, so the crystal may be unstable against one.", "The values with spin–orbit coupling rest on a further run, with no atom moved and the spins started along c. All the others leave it out. With Pa to Cm we haven't tested the coupling's effect on the formation energy against measurement, and it can differ much between functionals and between programs.", "The hull is built from a list of measured and predicted phases of these elements, in the same method. Most of those were relaxed by a learned potential and then loosely by DFT, which in a few left the potential's cell as it was.", "In our tests the cohesive energies of Th to Cm missed by up to 1 eV per atom.", "The density takes Pu's mass number as 244.", "A label such as Cl1 counts that element's sites, in the structure's order.", "Our list of phases has no other structure of this formula, so none was compared.", "A partly filled 5f shell has several states in r²SCAN, and a calculation can end in one that is up to 0.1 eV per atom above the lowest, with another gap and another ranking of the magnetic orders.", "The moments on plutonium are the spins alone, without the orbital moment, which opposes the spin and is usually as large or larger. The real moments on plutonium, and their order, may be quite different, or they may vanish.", "Plutonium has no stable isotope, so this crystal is radioactive.", "r²SCAN+rVV10 can choose the wrong magnetic order, or give one to a crystal that really has none."], "caution": "Some of these results are doubtful; see the notes after them.", "values": {"formation_energy_eV_per_atom": -1.491, "energy_above_hull_meV_per_atom": 45, "cohesive_energy_eV_per_atom": 3.13, "band_gap_eV": 1.14, "gap_is_direct": true, "least_direct_gap_eV": 1.14, "density_g_per_cm3": 3.06, "volume_Å3_per_atom": 27.86, "magnetic_order": "ferromagnetic", "kind_of_order_is_decided_in_this_method": false, "net_moment_μB_per_formula_unit": 3.0, "formation_energy_with_spin_orbit_eV_per_atom": -1.516, "band_gap_with_spin_orbit_eV": 1.17, "dimensions_of_bonding": 2, "is_polar": false, "nearest_neighbours_Å": {"H–Cl": 1.3, "Pu–Cl": 2.5, "Rb–Cl": 3.23}, "neighbours": {"Rb": "8 Cl at 3.23 to 3.71 Å", "Pu": "6 Cl (2 at 2.50, 2 at 2.51 and 2 at 2.53 Å) [PuCl₆ octahedron]", "H": "1 Cl at 1.30 Å, facing 1 Cl at 2.43 Å (Cl–H···Cl 171°)", "Cl1 and Cl3": "1 Pu at 2.51 to 2.53 Å and 1 Rb at 3.23 to 3.35 Å", "Cl2": "1 H at 2.43 Å (bonded to another atom) and 1 Pu at 2.50 Å", "Cl4": "1 H at 1.30 Å and 2 Rb at 3.59 and 3.71 Å (Rb–Cl–Rb 117°)"}, "lowest_mixture_of_other_formulas": [{"formula": "Rb2PuCl6", "space_group": "P6_3mc", "share_of_atoms": 0.375, "formation_energy_eV_per_atom": -2.293, "structure_is_from": "the Materials Project"}, {"formula": "HCl", "space_group": "Cmc2_1", "share_of_atoms": 0.333, "formation_energy_eV_per_atom": -0.632, "structure_is_from": "the Materials Project"}, {"formula": "PuCl4", "space_group": "C2/c", "share_of_atoms": 0.208, "formation_energy_eV_per_atom": -2.151, "structure_is_by_analogy": true}, {"formula": "Cl2", "space_group": "Cmce", "share_of_atoms": 0.083, "formation_energy_eV_per_atom": -0.207, "structure_is_from": "the Materials Project"}], "energy_above_that_mixture_meV_per_atom": 45}, "structure": {"cell": {"a": 6.322, "b": 6.216, "c": 9.107, "alpha": 79.25, "beta": 74.7, "gamma": 77.95}, "sites": [["Rb", "1a", 0, 0, 0], ["Pu", "1b", 0, 0, 0.5], ["H", "2i", 0.3014, 0.5297, 0.7308], ["Cl", "2i", 0.2545, 0.0866, 0.6425], ["Cl", "2i", 0.2438, 0.6314, 0.4713], ["Cl", "2i", 0.2255, 0.1632, 0.2466], ["Cl", "2i", 0.2978, 0.4818, 0.8763]], "relaxed_in": "r²SCAN+rVV10", "before_relaxation": {"source": "a calculated one from the Alexandria database", "space_group": "P-1", "cell": {"a": 6.905, "b": 7.052, "c": 9.308, "alpha": 81.09, "beta": 69.68, "gamma": 76.02}, "sites": [["Rb", "1a", 0, 0, 0], ["Pu", "1b", 0, 0, 0.5], ["H", "2i", 0.278, 0.584, 0.7402], ["Cl", "2i", 0.2102, 0.1259, 0.6245], ["Cl", "2i", 0.2248, 0.6612, 0.5123], ["Cl", "2i", 0.2507, 0.0758, 0.2356], ["Cl", "2i", 0.2942, 0.5431, 0.8782]]}}, "notes_on_the_results": {"notes": ["Another state ties with parallel spins, which are shown by convention.", "The lowest orders that were compared lie within 1 meV per magnetic atom of each other, so in this method the crystal would order only below about 10 K, if at all, unless other pairs of spins couple more strongly.", "The crystal's relaxation moved far from the starting structure.", "The strongest bonds, judged by their lengths, form layers, and the shortest contact between those is H–Cl at 3.06 Å. Between atoms other than H it is Cl–Cl at 3.44 Å.", "The formation energy is relative to bcc Rb, distorted δ-Pu (not its usual form, antiferromagnetic in r²SCAN+rVV10, unlike the real metal), H₂ molecules and Cl₂ molecules.", "The magnetic order is undecided, since the lowest states are too close to rank with confidence.", "The gap depends on the order: in r²SCAN+rVV10 and on the same k-points, another state, with opposed spins and no net moment, has a gap that is 0.10 eV wider.", "The band gap is direct, at the zone-boundary point k = (0.5, 0.5, 0). Both edges of the gap belong to the majority spin. The conduction bands are as low at the zone-boundary point k = (0, 0.5, 0.5), to within 0.01 eV. r²SCAN puts the filled 5f levels of plutonium too high and the empty ones too low, so the real gap may be much wider than r²SCAN's, as it was by 1.5 to 2 eV in our tests of three dioxides. Here k is in the reciprocal axes of the conventional cell."]}, "run_times": {"relaxation_and_ground_state": ["The learned potential PET-OMat, first guess at the structure, which DFT may not use (12 atoms): 11 s on 4 vCPUs (AMD EPYC).", "r²SCAN+rVV10 single point, 19 runs (spin-polarised): from 30 s (12 atoms, 80 k-points, light settings) to 7.3 min (24 atoms, 40 k-points, light settings) on 16 vCPUs, summing to 37 min.", "r²SCAN+rVV10 relaxation, 4 runs (spin-polarised): from 2.8 min (12 atoms, 32 k-points, 2 steps) to 13 min (24 atoms, 60 k-points, 2 steps) on 16 vCPUs (Intel Xeon), summing to 31 min.", "r²SCAN+rVV10 single point with band energies, 3 runs (12 atoms, spin-polarised): from 1.8 min (24 k-points, bands at 16 k-points) to 4.2 min (120 k-points, bands at 116 k-points) on 16 vCPUs (Intel Xeon), summing to 9.6 min.", "r²SCAN+rVV10+SOC single point with band energies (12 atoms, 24 k-points, bands at 16 k-points): 8.8 min on 16 vCPUs (Intel Xeon).", "Together these used 23 vCPU-hours."]}}